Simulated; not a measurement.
{"formula": "Sc4ZnGaO", "space_group": "Cmcm", "property": "orbital make-up of the electronic states", "method": {"name": "r²SCAN, with Löwdin's projections of the states", "program": "our DFT code", "known_error": "In our tests on 61 crystals, our DFT code and VASP agreed within 0.05 eV on a centre and 1 point on a share nine times in ten, but another choice of orbitals often changes a share by 10 to 60% of itself, and typically moves a centre by 0.1 eV, or by 0.3 for an early metal's d and 0.7 for a metal's p."}, "notes": ["Our DFT code projects the states on free atoms' orbitals, made orthogonal by Löwdin's method, and our own script averages over energy, so counts and shares are approximate.", "A shell's centre is the mean energy of the middle 80% of its filled states, over all its element's atoms, and its marks are the means around their 10% and 90% points. Its count includes its share of the bonds, so a formally empty shell has one too.", "What a shell has below the lowest energy that is counted, as in the 2s bands of N, O and F, is left out, so its count can be short.", "In our tests against measurement (in arXiv:1505.05245 and arXiv:2007.11150), r²SCAN put the d states of Zn and Cd 1.6 to 3.2 eV too high.", "Energies are from the Fermi level, and states are counted down to −12 eV, or −17 for Zn 3d and Ga 4s. A shell may have gaps between its marks, so its centre is a mean and needn't be a level. Weight in a distant band can pull a mark far out, and the centre too.", "Densities of states are of both spins, and are converged to about 5%, except beside narrow peaks and in dips. Those at the Fermi level are averaged over about 0.1 eV, so beside a steep edge they take in its tail.", "The rest of the states lies in shells that aren't named, such as most elements' outer s, or in no orbital, as between the atoms. Most metals' empty p shells aren't projected on, so their neighbours' counts and shares take in part of that weight.", "The d shell of Sc is wide enough to take in part of the neighbours' states, so its weight in the filled states and at the Fermi level can be too high."], "structure": {"cell": {"a": 5.993, "b": 14.26, "c": 5.991}, "sites": [["Sc", "4c", 0, 0.077, 0.25], ["Sc", "4c", 0, 0.4203, 0.25], ["Sc", "8d", 0.25, 0.25, 0], ["Zn", "4c", 0, 0.883, 0.25], ["Ga", "4c", 0, 0.6152, 0.25], ["O", "4c", 0, 0.2499, 0.25]], "relaxed_in": "r²SCAN", "starting_structure": "a calculated one from the Alexandria database"}, "values": {"filled_shells": {"Sc 3d": {"electrons_per_atom": 1.8, "centre_eV": -1.65, "lower_mark_eV": -6.2, "upper_mark_eV": -0.2}, "Zn 3d": {"electrons_per_atom": 9.9, "centre_eV": -7.0, "lower_mark_eV": -7.1, "upper_mark_eV": -6.9}, "Ga 4s": {"electrons_per_atom": 1.3, "centre_eV": -6.26, "lower_mark_eV": -7.3, "upper_mark_eV": -4.3}, "Ga 4p": {"electrons_per_atom": 3.0, "centre_eV": -1.57, "lower_mark_eV": -3.2, "upper_mark_eV": -0.6}, "O 2p": {"electrons_per_atom": 4.9, "centre_eV": -6.54, "lower_mark_eV": -7.4, "upper_mark_eV": -5.7}}, "states_at_the_fermi_level_per_eV_per_atom": 0.48, "mean_states_per_eV_per_atom_in_ranges_from_the_fermi_level": {"−1.5 to 0 eV": 0.7, "−0.3 to 0 eV": 0.74, "0 to 0.3 eV": 0.27, "0 to 1.5 eV": 0.7}, "shares_at_the_fermi_level_percent": {"Sc 3d": 73, "Ga 4p": 8, "the rest": 18}, "states_at_the_fermi_level_per_eV_per_atom_of_its_element": {"Sc 3d": 0.62, "Zn 3d": 0.009, "Ga 4s": 0.006, "Ga 4p": 0.27, "O 2p": 0.009}}, "ground_state": {"method": "r²SCAN", "program": "our DFT code", "energy_above_hull_meV_per_atom": 95, "magnetic_order": "none"}, "notes_on_the_results": {"notes": ["Within 1.5 eV of the Fermi level the density of states, per eV and atom and averaged over about 0.1 eV, is highest (1.15) at −0.65 eV. It stays above half of that from −1.28 to −0.43 eV. Within 1.5 eV of the Fermi level it is lowest (0.23) at +0.25 eV."]}, "run_times": {"this_property": ["Our DFT code, r²SCAN single point with density of states (14 atoms, 294 k-points, 1,584-point k-mesh for the density of states): 58 s on 16 vCPUs (Intel Xeon)."]}}